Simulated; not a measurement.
{"formula": "Na2Mn(SO4)2", "space_group": "C2/c", "property": "phonon spectrum", "method": {"name": "harmonic phonons by finite displacements in r²SCAN+U", "program": "Our DFT code for the forces and phonopy 4.13 for the interpolation, with our own scripts for the force constants and sums", "known_error": "In our tests of r²SCAN, 11 of 136 crystals with a measured structure had an imaginary mode, and in 7 crystals whose lowest mode was at 20i to 73i cm⁻¹, VASP's lay within 9 cm⁻¹ of it."}, "notes": ["The LO–TO splitting is from Born charges and ε∞ found by perturbation theory in our DFT code with PBEsol+U, on the crystal as relaxed in PBEsol+U, with a U of 3.9 eV on Mn, so the longitudinal modes and the highest frequency are less sure than the rest.", "The optical frequencies at Γ are without the shift of the longitudinal modes.", "The zone's boundary is listed only where a wave doubles the cell.", "A negative frequency is an imaginary one.", "Wavevectors q are in the reciprocal axes of the conventional cell.", "The remaining notes are on the crystal's structure and ground state.", "In our tests on oxides of divalent Mn or Ni, the gap in r²SCAN with a U was mostly too narrow, by up to 1.8 eV.", "r²SCAN+U can choose the wrong magnetic order, or give one to a crystal that really has none."], "caution": "Some of these results are doubtful; see the notes after them.", "structure": {"cell": {"a": 10.067, "b": 8.132, "c": 8.676, "beta": 116.68}, "sites": [["Na", "8f", 0.137, 0.0532, 0.4404], ["Mn", "4e", 0, 0.5789, 0.25], ["S", "8f", 0.1901, 0.2865, 0.1872], ["O", "8f", 0.1111, 0.1277, 0.141], ["O", "8f", 0.1464, 0.3949, 0.0357], ["O", "8f", 0.1464, 0.2389, 0.7308], ["O", "8f", 0.1543, 0.369, 0.3173]], "relaxed_in": "r²SCAN+U (U = 1.7 eV on Mn)", "starting_structure": "a measured one from the Crystallography Open Database"}, "values": {"has_imaginary_modes": true, "most_imaginary_frequency_cm-1": -19, "most_imaginary_at": "q = (2/3, 0, −1/3)", "highest_frequency_cm-1": 1215, "optical_frequencies_at_gamma_cm-1": [56, 59, 67, 75, 93, 98, 105, 112, 114, 116, 123, 124, 129, 130, 139, 146, 147, 157, 161, 163, 165, 173, 174, 175, 180, 183, 185, 200, 203, 204, 210, 236, 238, 246, 248, 271, 277, 296, 307, 433, 437, 454, 456, 457, 467, 469, 479, 596, 599, 601, 610, 619, 623, 623, 624, 625, 630, 634, 637, 990, 991, 995, 999, 1066, 1080, 1089, 1093, 1102, 1102, 1138, 1153, 1157, 1159, 1165, 1167], "highest_longitudinal_frequency_at_gamma_cm-1": 1215, "frequencies_at_zone_boundary_cm-1": {"q = (1, 0, 1/2)": [7, 7, 84, 84, 89, 89, 96, 96, 108, 108, 119, 119, 126, 126, 135, 135, 144, 144, 147, 147, 158, 158, 163, 163, 177, 177, 188, 188, 194, 194, 206, 206, 224, 224, 232, 232, 242, 242, 269, 269, 301, 301, 443, 443, 448, 448, 464, 464, 471, 471, 597, 597, 608, 608, 617, 617, 628, 628, 634, 634, 636, 636, 994, 994, 995, 995, 1062, 1062, 1089, 1089, 1118, 1118, 1134, 1134, 1187, 1187, 1189, 1189], "q = (1/2, 1/2, 1/2)": [13, 54, 60, 60, 72, 75, 86, 97, 101, 102, 110, 112, 120, 125, 134, 135, 138, 142, 143, 151, 161, 161, 164, 168, 169, 185, 185, 189, 190, 204, 205, 206, 221, 223, 235, 239, 240, 244, 263, 274, 296, 302, 440, 443, 447, 450, 463, 465, 466, 477, 598, 604, 607, 610, 620, 622, 625, 627, 630, 632, 634, 637, 993, 994, 994, 996, 1070, 1086, 1091, 1092, 1112, 1117, 1122, 1142, 1158, 1187, 1188, 1201], "q = (1, 0, 0)": [28, 51, 52, 59, 76, 77, 92, 93, 107, 111, 121, 124, 125, 129, 134, 135, 138, 154, 156, 161, 161, 164, 170, 170, 171, 174, 183, 188, 193, 197, 197, 197, 216, 235, 239, 240, 244, 247, 247, 268, 293, 313, 441, 443, 447, 451, 460, 468, 473, 473, 593, 600, 605, 613, 614, 616, 627, 627, 629, 634, 638, 639, 992, 993, 996, 997, 1063, 1064, 1088, 1096, 1101, 1110, 1129, 1143, 1150, 1188, 1204, 1210], "q = (0, 0, 1/2)": [44, 44, 49, 49, 72, 72, 85, 85, 95, 95, 108, 108, 117, 117, 135, 135, 139, 139, 144, 144, 156, 156, 162, 162, 168, 168, 180, 180, 193, 193, 201, 201, 214, 214, 235, 235, 258, 258, 286, 286, 301, 301, 435, 435, 456, 456, 460, 460, 476, 476, 598, 598, 606, 606, 624, 624, 624, 624, 631, 631, 634, 634, 992, 992, 996, 996, 1080, 1080, 1095, 1095, 1114, 1114, 1145, 1145, 1165, 1165, 1187, 1187], "q = (1/2, 1/2, 0)": [48, 62, 68, 75, 76, 82, 88, 95, 95, 106, 112, 120, 123, 129, 129, 131, 133, 140, 143, 149, 150, 154, 163, 167, 173, 174, 179, 184, 192, 199, 205, 212, 220, 221, 232, 242, 242, 253, 265, 277, 297, 300, 440, 443, 448, 449, 462, 463, 470, 474, 598, 603, 607, 609, 619, 620, 624, 627, 633, 633, 634, 636, 991, 992, 997, 997, 1067, 1081, 1085, 1094, 1110, 1118, 1133, 1149, 1158, 1173, 1195, 1203]}, "dispersion_cm-1": {"(ζ, 0, 0)": {"ζ = 0": [0, 0, 0, 57, 59, 67, 75, 93, 98, 105, 112, 114, 118, 123, 124, 129, 130, 139, 145, 154, 157, 162, 163, 165, 173, 174, 175, 180, 183, 185, 200, 203, 210, 221, 236, 238, 246, 248, 271, 296, 307, 330, 433, 437, 454, 456, 457, 468, 469, 479, 596, 600, 601, 610, 619, 623, 624, 624, 630, 632, 634, 637, 990, 991, 995, 999, 1071, 1080, 1089, 1093, 1102, 1138, 1153, 1156, 1159, 1165, 1167, 1199], "ζ = 1/2*": [43, 45, 48, 67, 76, 81, 84, 94, 99, 102, 107, 118, 120, 124, 132, 137, 142, 146, 150, 151, 159, 160, 164, 170, 172, 173, 175, 185, 186, 195, 197, 202, 210, 223, 234, 239, 249, 250, 271, 276, 291, 325, 435, 441, 451, 453, 463, 465, 468, 476, 595, 601, 602, 612, 616, 620, 626, 627, 632, 633, 636, 638, 991, 992, 995, 999, 1067, 1078, 1088, 1092, 1099, 1131, 1135, 1143, 1160, 1177, 1191, 1203], "ζ = 1": [28, 51, 52, 59, 76, 77, 92, 93, 107, 111, 121, 124, 125, 129, 134, 135, 138, 154, 156, 161, 161, 164, 170, 170, 171, 174, 183, 188, 193, 197, 197, 197, 216, 235, 239, 240, 244, 247, 247, 268, 293, 313, 441, 443, 447, 451, 460, 468, 473, 473, 593, 600, 605, 613, 614, 616, 627, 627, 629, 634, 638, 639, 992, 993, 996, 997, 1063, 1064, 1088, 1096, 1101, 1110, 1129, 1143, 1150, 1188, 1204, 1210]}, "(0, ζ, 0)": {"ζ = 0": [0, 0, 0, 56, 59, 67, 75, 93, 98, 112, 112, 115, 116, 123, 129, 130, 130, 139, 146, 147, 157, 161, 163, 167, 173, 174, 175, 183, 185, 188, 200, 204, 210, 236, 238, 238, 248, 259, 271, 277, 296, 327, 433, 437, 454, 456, 457, 467, 469, 479, 599, 601, 603, 610, 623, 623, 624, 625, 625, 630, 636, 637, 990, 991, 995, 999, 1066, 1080, 1089, 1102, 1102, 1112, 1153, 1157, 1159, 1160, 1165, 1215], "ζ = 1/2*": [41, 54, 59, 70, 78, 84, 87, 90, 105, 108, 109, 117, 119, 121, 127, 134, 138, 140, 150, 152, 158, 161, 163, 164, 170, 176, 177, 185, 188, 193, 202, 213, 215, 227, 231, 234, 243, 261, 263, 267, 294, 319, 439, 443, 446, 452, 457, 470, 470, 474, 596, 603, 605, 609, 619, 622, 623, 626, 629, 633, 634, 639, 990, 992, 996, 998, 1068, 1071, 1091, 1093, 1100, 1125, 1126, 1145, 1166, 1170, 1189, 1215], "ζ = 1": [28, 51, 52, 59, 76, 77, 92, 93, 107, 111, 121, 124, 125, 129, 134, 135, 138, 154, 156, 161, 161, 164, 170, 170, 171, 174, 183, 188, 193, 197, 197, 197, 216, 235, 239, 240, 244, 247, 247, 268, 293, 313, 441, 443, 447, 451, 460, 468, 473, 473, 593, 600, 605, 613, 614, 616, 627, 627, 629, 634, 638, 639, 992, 993, 996, 997, 1063, 1064, 1088, 1096, 1101, 1110, 1129, 1143, 1150, 1188, 1204, 1210]}, "(0, 0, ζ)": {"ζ = 0": [0, 0, 0, 59, 63, 67, 75, 93, 98, 105, 113, 114, 116, 123, 124, 129, 130, 139, 145, 147, 157, 163, 165, 173, 174, 174, 180, 183, 185, 200, 203, 203, 209, 210, 238, 246, 248, 254, 271, 296, 297, 307, 433, 437, 454, 456, 457, 468, 469, 479, 596, 601, 602, 610, 619, 623, 624, 625, 629, 630, 634, 637, 990, 991, 995, 999, 1079, 1080, 1089, 1093, 1102, 1138, 1153, 1155, 1159, 1165, 1167, 1191], "ζ = 1/4*": [24, 32, 52, 55, 57, 76, 78, 79, 93, 98, 111, 114, 117, 123, 125, 133, 136, 141, 146, 147, 158, 160, 163, 166, 169, 175, 179, 181, 186, 200, 200, 205, 207, 214, 233, 244, 254, 256, 276, 291, 300, 305, 434, 436, 454, 457, 457, 463, 473, 478, 597, 600, 603, 609, 621, 624, 624, 625, 629, 631, 633, 636, 990, 993, 994, 998, 1080, 1080, 1093, 1094, 1102, 1133, 1143, 1150, 1163, 1165, 1178, 1190], "ζ = 1/2": [44, 44, 49, 49, 72, 72, 85, 85, 95, 95, 108, 108, 117, 117, 135, 135, 139, 139, 144, 144, 156, 156, 162, 162, 168, 168, 180, 180, 193, 193, 201, 201, 214, 214, 235, 235, 258, 258, 286, 286, 301, 301, 435, 435, 456, 456, 460, 460, 476, 476, 598, 598, 606, 606, 624, 624, 624, 624, 631, 631, 634, 634, 992, 992, 996, 996, 1080, 1080, 1095, 1095, 1114, 1114, 1145, 1145, 1165, 1165, 1187, 1187]}}, "density_of_states": {"bin_width_cm-1": 100, "percent_of_modes": [11, 28, 14, 1, 10, 2, 14, 0, 0, 5, 5, 9, 1], "percent_imaginary": 0.1}, "mean_frequency_cm-1": null, "zero_point_energy_meV_per_atom": null, "vibrational_entropy_J_per_K_mol_atoms": null, "isochoric_heat_capacity_J_per_K_mol_atoms": null}, "ground_state": {"method": "r²SCAN+U", "program": "our DFT code", "energy_above_hull_meV_per_atom": 1, "magnetic_order": "antiferromagnetic"}, "notes_on_the_results": {"notes": ["The force constants are from frozen waves at 6 distinct wavevectors, on a superlattice that is at least 12 Å across. One more wave was calculated, where the interpolation was imaginary.", "There are imaginary modes at 1 of the 7 wavevectors that were calculated. The lowest calculated mode is 19i cm⁻¹ at q = (2/3, 0, −1/3). It has 65% of its kinetic energy on O and 27% on Na. O moves furthest. So the crystal would probably distort at 0 K, unless zero-point motion prevents it. Heat can make such a structure stable, which harmonic phonons can't show.", "The sums over the modes don't count as values, since they need every mode to be real. With every imaginary mode taken as a real one of the same size, the sums over the zone give a mean frequency of 454 cm⁻¹, a zero-point energy of 84.4 meV per atom, and at 298 K an entropy of 20.7 and a heat capacity of 17.1 J/(K·mol of atoms). The lowest gap in the spectrum runs from 330 to 433 cm⁻¹.", "The forces are those of its calculated antiferromagnetic order at 0 K.", "The dispersion's lines are in the reciprocal axes of the conventional cell, and run from Γ up to the wave that doubles the primitive cell. A point with * is interpolated, which is least sure for the lowest branches, and can make a real mode imaginary. At ζ = 0 the longitudinal modes have their shift for that direction. Here the interpolation may well make the lowest modes too soft."]}, "run_times": {"this_property": ["Our DFT code, r²SCAN+U single point, 223 runs (spin-polarised): from 17 s (52 atoms, 3×3×3 k-mesh) to 1.8 min (156 atoms, 9 k-points) on 16 vCPUs, summing to 3.4 h.", "Our DFT code, PBEsol+U single point, 2 runs (52 atoms, spin-polarised): 16 s (16 k-points) and 24 s (72 k-points) on 16 vCPUs (AMD EPYC).", "Our DFT code, PBEsol+U relaxation (52 atoms, 16 k-points, spin-polarised, 6 steps): 22 s on 16 vCPUs (AMD EPYC).", "Our DFT code, PBEsol+U single point with band energies, 3 runs (52 atoms, 72 k-points, spin-polarised): from 45 s (bands at 21 k-points) to 94 s (bands at 76 k-points) on 16 vCPUs (AMD EPYC), summing to 3.1 min.", "Our DFT code, PBEsol+U DFPT permittivity and Born charges with their ground state (52 atoms, 16 k-points, further k-points of its own for the field's response, spin-polarised): 1.9 min on 16 vCPUs (AMD EPYC).", "phonopy, phonon spectrum and thermal properties from given force constants (26 atoms): 9 s on 4 vCPUs (AMD EPYC).", "phonopy, phonon density of states from given force constants (26 atoms): 3 s on 4 vCPUs (AMD EPYC).", "phonopy, phonon dispersion from given force constants (26 atoms): 3 s on 4 vCPUs (AMD EPYC).", "Together these used 57 vCPU-hours."]}}